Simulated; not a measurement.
{"formula": "MgIn2CrF6", "space_group": "I4/mmm", "property": "electric field gradients and quadrupole couplings", "method": {"name": "r²SCAN+U (U = 1 eV on Cr)", "program": "dft", "known_error": "In our tests on 74 crystals, none a known magnet or with a U, 83 quadrupole couplings lay typically 10% from the measured ones, but small ones can be far off, and in four salts with nearly degenerate d orbitals Fe's Mössbauer splittings were mostly 1.6 to 3 times too large."}, "notes": ["The gradients are for atoms at rest. Vzz is the tensor's principal value of largest size. A coupling is the size of eQVzz/h, for the isotope's tabulated quadrupole moment Q (Stone, IAEA, INDC(NDS)-0833, 2021). A site's number counts its element's sites in the structure's order.", "Spin–orbit coupling is left out, which can move the gradients at and beside In. In our tests it moved some heavy elements' by next to nothing, and Bi's in Bi₂Se₃ by over half.", "The gradients are those of the magnetic state, whose order, uneven filling of the orbitals or slight distortion can give a site a gradient or an asymmetry that the structure's symmetry forbids. Where it makes a site's atoms differ, the largest is given. An NQR line leaves out the hyperfine field of that order, which would split it.", "The remaining notes are on the crystal's structure and ground state.", "In our tests on five chlorides and bromides, the gap in r²SCAN with a U was up to 1.5 eV too narrow. We have tested no fluoride, whose gap may be several eV too narrow.", "r²SCAN+U can choose the wrong magnetic order, or give one to a crystal that really has none."], "caution": "The crystal's structure or ground state is in some doubt; see the notes after the results.", "values": {"sites": {"Mg": {"Vzz_1e21_V_per_m2": 0.65, "asymmetry": 0.0, "isotope": "25Mg", "quadrupole_coupling_size_MHz": 3.14, "highest_NQR_line_MHz": 0.943}, "In": {"Vzz_1e21_V_per_m2": -0.6, "asymmetry": 0.0, "Vzz_axis": "along c", "isotope": "115In", "quadrupole_coupling_size_MHz": 11.2, "highest_NQR_line_MHz": 1.87}, "Cr": {"Vzz_1e21_V_per_m2": 9.88, "asymmetry": 0.0, "isotope": "53Cr", "quadrupole_coupling_size_MHz": 35.8, "highest_NQR_line_MHz": 17.9}, "F1": {"Vzz_1e21_V_per_m2": 7.13, "asymmetry": 0.0}, "F2": {"Vzz_1e21_V_per_m2": 4.72, "asymmetry": 0.02}}}, "structure": {"cell": {"a": 5.961, "c": 8.019}, "sites": [["Mg", "2a", 0, 0, 0], ["In", "4d", 0, 0.5, 0.25], ["Cr", "2b", 0, 0, 0.5], ["F", "4e", 0, 0, 0.2528], ["F", "8h", 0.2378, 0.2378, 0]], "relaxed_in": "r²SCAN+U (U = 1 eV on Cr)", "starting_structure": "a calculated one from the Alexandria database"}, "ground_state": {"method": "r²SCAN+U", "program": "dft", "energy_above_hull_meV_per_atom": 124, "magnetic_order": "ferromagnetic", "kind_of_order_is_decided_in_this_method": false}, "notes_on_the_results": {"notes": ["By Löwdin's projections, In's p orbital along the axis of Vzz holds 0.23 electrons, and the two across it 0.22 each on average. These counts move charge from anions to cations, so they compare only between sites with like neighbours, and to about 0.03 electron. In our tests an imbalance of under 0.2 electron followed the gradient poorly.", "The remaining notes are on the crystal's structure and ground state.", "The magnetic order is undecided, since the lowest states are too close to rank with confidence.", "The gap depends on the order: in r²SCAN+U and on the same k-points, another state, with opposed spins and no net moment, has a gap that is 0.26 eV wider.", "The electrons with a U may settle in several states, and this is the lowest that a search found in this cell."]}, "run_times": {"this_property": ["r²SCAN+U single point with electric field gradients (10 atoms, 384 k-points, spin-polarised): 33 s on 4 vCPUs (AMD EPYC).", "r²SCAN+U single point (10 atoms, 384 k-points, spin-polarised): 32 s on 4 vCPUs (AMD EPYC).", "Together these used 4.3 vCPU-minutes."]}}